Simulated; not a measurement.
{"formula": "CdZn3O4", "space_group": "P3m1", "property": "Seebeck coefficient against doping and temperature", "of": {"carriers": "electrons"}, "method": {"name": "Boltzmann equation at a constant relaxation time, on HSE06's bands with spin–orbit coupling, as our own script fitted them to its levels and r²SCAN's", "program": "The DFT code and BoltzTraP2 26.3.1", "known_error": "In our tests on 16 doped crystals with gaps under 1 eV in r²SCAN, it missed 66 measured coefficients by 20 μV/K in the median, and nine in ten by under 70. Our checks add no k-points between the lines that a note describes, so a value can occasionally be off by several times what they show, above all where many bands cross near an edge, as in a supercell."}, "notes": ["Each mass is that of one parabolic band with as many electrons and the same conductivity or Seebeck coefficient.", "The values without an axis are for grains of all orientations side by side.", "While one sign of carrier conducts, the coefficient depends on how the relaxation time changes with energy, and not on its length. The second set of values has scattering in proportion to the density of states, which in doped crystals missed measurements by more, nearly always falling short, and sometimes had the wrong sign.", "The highest power factor is sought among the dopings of 10¹⁷ to 10²¹ per cm³ that give the coefficient the carriers' own sign, and leave the Fermi level within 0.5 eV of the gap.", "Doping only moves the Fermi level in the static crystal's bands, which is crude at 10²¹ per cm³. Phonon drag and polarons are left out, and whether the crystal can be so doped or so heated isn't calculated.", "The remaining notes are on the crystal's structure and ground state.", "The gap of an oxide of Zn, Cd, In or tetravalent Sn in r²SCAN is often half the real one."], "caution": "Some of these results are doubtful; see the notes after them.", "structure": {"cell": {"a": 3.299, "c": 10.877}, "sites": [["Cd", "1a", 0, 0, 0], ["Zn", "1a", 0, 0, 0.4951], ["Zn", "1b", "1/3", "2/3", 0.2587], ["Zn", "1b", "1/3", "2/3", 0.7311], ["O", "1a", 0, 0, 0.2029], ["O", "1a", 0, 0, 0.6755], ["O", "1b", "1/3", "2/3", 0.4393], ["O", "1b", "1/3", "2/3", 0.9098]], "relaxed_in": "r²SCAN", "starting_structure": "a calculated one from the Materials Project"}, "values": {"net_doping_per_cm3": [1e+18, 1e+19, 1e+20, 1e+21], "seebeck_coefficient_microvolt_per_K": {"300 K": [-310, -134, -36, null], "600 K": [-402, -212, -72, null], "900 K": [-457, -264, -103, null]}, "seebeck_coefficient_with_scattering_by_density_of_states_microvolt_per_K": {"300 K": [-263, -95, -16, null], "600 K": [-349, -162, -34, null], "900 K": [-400, -208, -54, null]}, "seebeck_coefficient_by_axis_microvolt_per_K": {"a": {"300 K": [-310, -134, -37, null], "600 K": [-402, -212, -73, null], "900 K": [-459, -265, -106, null]}, "c": {"300 K": [-310, -133, -35, null], "600 K": [-400, -211, -68, null], "900 K": [-454, -260, -96, null]}}, "conductivity_over_relaxation_time_1e18_per_ohm_m_s": {"300 K": [0.11, 1.1, 9.0, null], "600 K": [0.11, 1.0, 8.8, null], "900 K": [0.099, 0.97, 8.5, null]}, "conductivity_over_relaxation_time_by_axis_1e18_per_ohm_m_s": {"a": {"300 K": [0.11, 1.1, 8.8, null], "600 K": [0.1, 1.0, 8.7, null], "900 K": [0.097, 0.95, 8.4, null]}, "c": {"300 K": [0.12, 1.2, 9.3, null], "600 K": [0.11, 1.1, 9.0, null], "900 K": [0.1, 1.0, 8.6, null]}}, "undoped_seebeck_coefficient_microvolt_per_K": {"900 K": -788}, "undoped_seebeck_coefficient_with_scattering_by_density_of_states_microvolt_per_K": {"900 K": -924}, "undoped_seebeck_coefficient_by_axis_microvolt_per_K": {"a": {"900 K": -707}, "c": {"900 K": -956}}, "undoped_conductivity_over_relaxation_time_1e18_per_ohm_m_s": {"900 K": 0.00023}, "undoped_conductivity_over_relaxation_time_by_axis_1e18_per_ohm_m_s": {"a": {"900 K": 0.00024}, "c": {"900 K": 0.00022}}, "undoped_carriers_of_each_sign_per_cm3": {"900 K": 2100000000000000.0}, "fermi_level_above_the_conduction_band_bottom_eV": {"300 K": [-0.02, 0.06, 0.29, null], "600 K": [-0.11, 0.03, 0.28, null], "900 K": [-0.22, -0.03, 0.26, null]}, "conductivity_mass_in_electron_masses": {"300 K": [0.25, 0.26, 0.31, null], "600 K": [0.27, 0.27, 0.32, null], "900 K": [0.28, 0.29, 0.33, null]}, "seebeck_mass_in_electron_masses": {"300 K": [0.24, 0.24, 0.26, null], "600 K": [0.24, 0.25, 0.26, null], "900 K": [0.25, 0.25, 0.27, null]}, "highest_power_factor_over_relaxation_time_1e10_W_per_m_K2_s": {"300 K": 2.0, "600 K": 5.3, "900 K": 9.4}, "doping_at_that_power_factor_per_cm3": {"300 K": 1e+19, "600 K": 3e+19, "900 K": 5e+19}, "seebeck_coefficient_at_that_power_factor_microvolt_per_K": {"300 K": -131, "600 K": -136, "900 K": -139}, "gap_of_these_bands_eV": 1.7}, "ground_state": {"method": "r²SCAN", "program": "dft", "energy_above_hull_meV_per_atom": 56, "magnetic_order": "none"}, "notes_on_the_results": {"notes": ["The bands are r²SCAN's, corrected by a fit to HSE06's own levels at 49 k-points. Near the edges the fit misses a point that is left out of it by about 3 meV, on average.", "The bands have a gap of 1.70 eV, against a gap of 0.58 eV in r²SCAN with spin–orbit coupling.", "Within 0.3 eV of their bottom, the conduction bands have minima at Γ (one valley).", "The sums count the calculated bands' states within 1.2 eV of the band edges, with BoltzTraP2's limit on the Fermi function's argument (fd._FD_XMAX) set to 60. For the second set, our script finds the mean squared velocity at each energy in bins of 0.005 meV, on up to eight randomly shifted k-meshes.", "BoltzTraP2 interpolated the bands from 204 k-points that symmetry leaves distinct, and misses further points near the edges by about 2 meV. The crystal's lattice planes lie up to 10.9 Å apart, so each k-point near a band edge was put on a line of 16 across the zone, at right angles to those planes. As a check, the sums were repeated with lines of half as many, and with a Fourier series that is smoother from one line to the next, each time with other random shifts. That changes the given tables of Seebeck coefficients and conductivities by 1% or less, with a coefficient's size taken as at least 86 μV/K and at most 500.", "The undoped values hang on the gap, and the coefficient above all on the assumption that electrons and holes have the same relaxation time. At 900 K they hold only for a perfect crystal, since a real one's defects can outnumber so few carriers. At 300 and 600 K so few carriers cross the gap that they aren't given.", "A null Seebeck coefficient at one doping is where the Fermi level would lie over 0.5 eV beyond the gap, which wasn't calculated.", "The remaining notes are on the crystal's structure and ground state.", "Another structure of this formula, one from Alexandria in space group Pmn2_1, lies 31 meV per atom below the crystal."]}, "run_times": {"this_property": ["r²SCAN+SOC single point with band energies, 4 runs (8 atoms, 225 k-points): from 8 s (bands at 9 k-points) to 12 s (bands at 58 k-points) on 16 vCPUs (AMD EPYC), summing to 39 s.", "Gaussian-process model of a hybrid's correction to the bands, 3 runs: 1 to 2 s each on 4 vCPUs (Intel Xeon), summing to 5 s.", "HSE06+SOC single point with band energies, 2 runs (8 atoms, 54 k-points, light settings): 91 s (bands at 16 k-points) and 1.8 min (bands at 21 k-points) on 16 vCPUs (AMD EPYC).", "r²SCAN+SOC single point with band energies (8 atoms, 225 k-points, bands at 133 k-points): 33 s on 16 vCPUs (Intel Xeon).", "BoltzTraP2, band interpolation and Boltzmann transport, 3 runs (8 atoms, 20 bands): from 28 s (204 irreducible k-points) to 43 s (124 irreducible k-points) on 4 vCPUs (AMD EPYC), summing to 1.7 min.", "BoltzTraP2, band interpolation and search for valleys (8 atoms, 20 bands, 77 irreducible k-points): 6 s on 4 vCPUs (AMD EPYC).", "Together these used 79 vCPU-minutes."]}}